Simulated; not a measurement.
{"film": "amorphous In–Zn oxide (In:Zn = 1:3)", "defect": "one added H", "method": "Plane-wave PAW DFT in VASP 6.6.1, with the potentials In_d, Ga_d_GW, Zn, O and H, at 450 eV, in a periodic amorphous cell of about 72 metal atoms, made self-consistent at the one k-point (¼, ¼, ¼). Each run begins with a rough one in PBEsol, which in a charged cell gives a BRMIX warning, as it starts from neutral atoms. Every run is a single point at a structure that r²SCAN relaxed in our DFT code, in a cell that a learned potential had quenched. A defect's structure is a minimum from a search about one site. It needn't be the lowest there, nor its charge the stable one. The cell has one defect for about 100 O, and a uniform background cancels any charge. Its O are matched to the perfect film's by the least movement, which also names any vacant site, and a distance from the defect is from the nearest of that site and its H. r²SCAN and LAK are meta-GGAs, and HSE06 is a screened hybrid. A quadrupole coupling, as NMR sees it, is C_Q = eQV_zz/h, where V_zz is the largest principal value in size of the electric field gradient at the nucleus, with the atoms at rest and no spin. η is that tensor's asymmetry, from 0 to 1, and near 1 the sign of C_Q means little. Q is 2.85783 for ²H, −25.58 for ¹⁷O, 772 for ¹¹⁵In, 107 for ⁷¹Ga and 122 for ⁶⁷Zn, in mb (Pyykkö, Mol. Phys. 116, 1328, 2018), the last good to 8%. The cores are frozen, so their polarisation is left out. The atoms described are any H, any hydroxyl's O, the nearest metal to any H on metal and, where electrons are trapped, the nearby metal or pair of metals whose spheres gain most s electrons in r²SCAN. Beside an H, those must also match the metals that hold the electrons in our DFT code. If that leaves no O or no metal, the most changed one is added, which is that within 4 Å whose 1s level the defect moves most, up or down. In, Ga and Zn count as bonded to O within 2.65, 2.35 and 2.5 Å, and to H within 2.45, 2.2 and 2.25, and H to O within 1.3.", "film's_making": "The film is modelled by 7 cubic, periodic and stoichiometric cells of 153 atoms, with no surface and no hydrogen of their own. A learned potential cooled each from a melt, at 30 K/ps from 1,900 to 700 K, at no pressure. Most compositions were cooled more slowly, but those like this one then tend to crystallise. 3 more of this film's cells were dropped for beginning to crystallise. r²SCAN relaxed the cells to zero pressure, though a cube keeps a shear stress of about 1 GPa, and aged them: it put a vacancy (neutral, and +2) or a proton at each O, or a hydride beside each metal atom, relaxed, undid that and relaxed again, and kept any form that was over 0.04 eV lower with no O–O or metal–metal bond. A wider search can still find lower ones. A sputtered or ALD film isn't made so, and its structure may differ.", "known_errors": "Against PySCF's r²SCAN with all electrons in 11 small molecules, the gradients at In, Ga and Zn were on average 10 to 12% too small with the usual potentials, and 2 to 4% with semicore ones, which free the next s and p shells. With either they were about 4% too small at O, and 3% too large at H. In four cells of amorphous InGaZnO₄, semicore potentials raised In's by 10%, Ga's by 9% and Zn's by 4%. No value here is corrected for that. In five defects' cells with the usual potentials, a cutoff of 600 eV or four k-points moved an element's in r²SCAN by under 1% on average. No larger cell was tried, and no second code has repeated a film.", "lab_check": "Against seven measured couplings of Zn, Ga and O in crystalline oxides and hydroxides, r²SCAN's median miss was 20%, which misses our bar of 15%, LAK's 20% and HSE06's 18%. r²SCAN's were 20 to 26% too small at three Ga, 43% at the one Zn, and up to 17% too large at three O. With semicore potentials, which we tried afterwards, its median miss was 18%. We found none at In or H, or in a film.", "series": "Quadrupole couplings: added H atoms in amorphous In–Zn oxide (In:Zn = 1:3)", "cell": {"name": "cell 1, site 91, from a search of the whole cell", "atoms_with_no_defect": "In18 Zn54 O81", "side_Å": 12.35, "film's_density_g/cm³": 6.03}, "charge": "−1", "hydrogen_is": "a hydroxyl", "atoms_within_4_Å_of_the_defect_or_described_below,_by_their_numbers_in_this_cell,_xyz_in_Å": "H 153: 0.00 0.00 0.00; O 132: 0.45 -0.53 0.69; O 147: -1.10 0.06 -1.65; Zn 41: 1.35 -1.90 -0.36; O 103: -0.89 2.56 0.97; Zn 59: -2.79 -0.04 -0.78; Zn 42: 1.90 -0.15 2.22; In 14: -1.20 -1.68 2.07; In 4: -0.36 1.81 -2.35; O 91: -2.73 -0.44 1.18; Zn 22: 0.91 2.51 1.45; Zn 51: -2.43 1.54 1.46; O 79: 0.69 -2.41 -2.09; Zn 38: -0.80 -1.51 -2.82; O 122: 1.72 1.11 -2.78; O 115: 3.36 0.74 0.95; O 142: 0.44 -1.04 3.40; O 76: 3.16 -1.53 -1.04; O 124: 1.35 1.57 3.04; O 149: 1.10 -3.69 0.32; O 123: 0.61 3.52 -1.50; Zn 36: 2.91 -0.42 -2.65", "about_this_form": ["Unlike most, this form came from a search of the whole cell, and its H lies within 3.5 Å of the site.", "In r²SCAN this form's highest filled level lies over the conduction edge or within 0.3 eV of it, so in a larger cell the band may take its electrons.", "Its H is bonded as at charge +1, and metals nearby trap the two further electrons. Except in Ga-rich films with no In, such forms nearly always lie over their site's form at +1 in HSE06, even with the Fermi level at the conduction edge.", "The film doesn't go back once this defect is undone, so its changes include a lasting rearrangement."], "nuclei": [{"nucleus": "²H of atom 153", "is": "a hydroxyl's H", "neighbours_(and_how_many_O_each_metal_has)": "nearest O at 0.977 and 1.99 Å; its O has Zn at 1.94 Å (4 O), Zn at 2.14 Å (5 O), In at 2.45 Å (4 O)", "C_Q_MHz": {"r²SCAN": 0.264, "LAK": 0.264, "HSE06": 0.266}, "η": {"r²SCAN": 0.03, "LAK": 0.03, "HSE06": 0.03}}, {"nucleus": "¹⁷O of atom 132", "is": "a hydroxyl's O", "neighbours_(and_how_many_O_each_metal_has)": "Zn at 1.94 Å (4 O), Zn at 2.14 Å (5 O), In at 2.45 Å (4 O); H at 0.977 Å", "from_the_defect_Å": 0.98, "in_the_perfect_film": "Zn at 1.88 Å (4 O), Zn at 2.07 Å (5 O), Zn at 2.14 Å (4 O), In at 2.22 Å (5 O)", "moved_from_there_Å": 0.47, "in_the_perfect_film_in_r²SCAN": {"C_Q_MHz": 2.88, "η": 0.35}, "C_Q_MHz": {"r²SCAN": -5.81, "LAK": -6.04, "HSE06": -5.96}, "η": {"r²SCAN": 0.31, "LAK": 0.29, "HSE06": 0.32}}, {"nucleus": "¹¹⁵In of atom 14", "is": "a metal with a share of the trapped electrons", "neighbours": "O at 2.16, 2.21, 2.25 and 2.45 Å; nearest metal In at 2.89 Å", "from_the_defect_Å": 2.93, "in_the_perfect_film": "O at 2.13, 2.15, 2.17, 2.18 and 2.22 Å; nearest metal Zn at 3.05 Å", "moved_from_there_Å": 0.47, "s_electrons_gained_in_r²SCAN": 0.18, "in_the_perfect_film_in_r²SCAN": {"C_Q_MHz": 205, "η": 0.39}, "C_Q_MHz": {"r²SCAN": -133, "LAK": -146, "HSE06": -146}, "η": {"r²SCAN": 0.88, "LAK": 0.93, "HSE06": 0.94}}], "other_atoms_within_4_Å": {"columns": "the atom (and its neighbours), its distance from the defect in Å, C_Q in MHz in the perfect film in r²SCAN, the same here in r²SCAN, LAK and HSE06, and η here in r²SCAN", "rows": ["O 147 (InZn2) 1.99 5.16 3.94 3.67 4.13 0.67", "Zn 41 (4 O) 2.36 -34.8 14.2 14.4 14.5 0.29", "O 103 (Zn3) 2.87 3.86 4.40 4.12 4.56 0.82", "Zn 59 (4 O) 2.90 20.9 18.2 18.6 18.5 0.63", "Zn 42 (5 O) 2.92 16.8 20.4 20.9 20.5 0.56", "In 4 (5 O) 2.99 -252 -181 -179 -194 0.22", "O 91 (InZn3) 3.01 -3.52 -2.66 -2.58 -2.73 0.38", "Zn 22 (3 O, was 4 O) 3.04 -23.9 52.3 53.4 53.0 0.24", "Zn 51 (4 O) 3.23 26.4 25.9 26.4 26.4 0.48", "O 79 (Zn4) 3.27 1.88 1.69 1.67 1.71 0.78", "Zn 38 (4 O) 3.30 35.9 36.8 37.4 37.1 0.45", "O 122 (In2Zn2) 3.45 -2.53 -2.63 -2.46 -2.71 0.47", "O 115 (InZn3) 3.57 -1.33 -1.70 -1.64 -1.81 0.65", "O 142 (InZn3) 3.58 2.78 2.60 2.47 2.57 0.25", "O 76 (InZn3) 3.66 -2.86 -1.54 -1.46 -1.68 0.89", "O 124 (Zn4) 3.68 2.10 2.69 2.49 2.80 0.68", "O 149 (InZn3, was In2Zn2) 3.86 4.26 2.91 2.81 3.28 0.98", "O 123 (In3Zn) 3.88 4.30 4.00 3.75 4.25 0.54", "Zn 36 (4 O) 3.96 -16.6 -16.8 -17.1 -17.5 0.94"]}, "run_times": ["r²SCAN ground state, with core levels and field gradients, in VASP, 2 runs (153 to 154 atoms): 432 to 464 s each on 16 vCPUs (AMD EPYC).", "LAK ground state, with core levels and field gradients, in VASP (154 atoms): 565 s on 16 vCPUs (AMD EPYC).", "HSE06 ground state, with core levels and field gradients, in VASP (154 atoms): 2,591 s on 16 vCPUs (AMD EPYC)."]}